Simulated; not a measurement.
{"formula": "C14H21NO3Si", "space_group": "P-1", "property": "relaxed structure and formation energy", "method": {"name": "r²SCAN+rVV10", "program": "dft", "known_error": "On molecular and organic crystals with hydrogen in our tests, none with a Hubbard U, it put 14 formation energies 0.1 eV per atom below their measured enthalpies, and made volumes 5% too small, on average. Its competing phases and elements may have used any of our builds. Put on one zero, their energies agreed within 0.13 meV per atom in nine of ten, but about one magnetic run in fifty ended in another state."}, "notes": ["The hull is built from a list of measured and predicted phases of these elements, in the same method. Most of those were relaxed by a learned potential and then loosely by DFT, which in a few left the potential's cell as it was.", "The formation energy leaves out zero-point energy, which matters with so much hydrogen.", "The cohesive energy is relative to free atoms, and not to free molecules.", "An organic compound can lie far above the hull and still keep, since its bonds change only over high barriers.", "The groups are judged by their atoms' distances, and leave out bonds to metals.", "A label such as H1 counts that element's sites, in the structure's order.", "The formation energy is relative to N₂ molecules, H₂ molecules, diamond Si, graphite and O₂ molecules.", "Our list of phases has no other structure of this formula, so none was compared.", "In a crystal of molecules, the gap in r²SCAN+rVV10 was typically 35 to 45% narrower than by G₀W₀ in our tests."], "structure": {"cell": {"a": 6.944, "b": 7.907, "c": 14.865, "alpha": 97.1, "beta": 96.26, "gamma": 112.82}, "sites": [["N", "2i", 0.1733, 0.1462, 0.4448], ["H", "2i", 0.0543, 0.6742, 0.2533], ["H", "2i", 0.099, 0.6947, 0.6215], ["H", "2i", 0.0759, 0.2994, 0.2585], ["H", "2i", 0.1074, 0.8812, 0.0597], ["H", "2i", 0.1167, 0.9463, 0.179], ["H", "2i", 0.1343, 0.2877, 0.106], ["H", "2i", 0.187, 0.4846, 0.8999], ["H", "2i", 0.2015, 0.7007, 0.8743], ["H", "2i", 0.1271, 0.687, 0.4403], ["H", "2i", 0.2124, 0.3968, 0.5923], ["H", "2i", 0.3023, 0.5676, 0.8044], ["H", "2i", 0.31, 0.091, 0.1225], ["H", "2i", 0.3332, 0.0227, 0.9361], ["H", "2i", 0.3249, 0.2334, 0.9137], ["H", "2i", 0.3564, 0.4558, 0.0635], ["H", "2i", 0.3166, 0.1035, 0.7145], ["H", "2i", 0.369, 0.9058, 0.7292], ["H", "2i", 0.4607, 0.9199, 0.3235], ["H", "2i", 0.4614, 0.4153, 0.2965], ["H", "2i", 0.4525, 0.8709, 0.5551], ["H", "2i", 0.4801, 0.7638, -0.0017], ["Si", "2i", 0.3907, 0.8241, 0.1544], ["C", "2i", 0.043, 0.5403, 0.2166], ["C", "2i", 0.0706, 0.4294, 0.2918], ["C", "2i", 0.1762, 0.5592, 0.8437], ["C", "2i", 0.2136, 0.9457, 0.1258], ["C", "2i", 0.2166, 0.5756, 0.1578], ["C", "2i", 0.2362, 0.4332, 0.1071], ["C", "2i", 0.2726, 0.5404, 0.36], ["C", "2i", 0.2719, 0.6697, 0.4331], ["C", "2i", 0.3557, 0.3764, 0.5858], ["C", "2i", 0.362, 0.2501, 0.5137], ["C", "2i", 0.432, 0.1674, 0.9326], ["C", "2i", 0.4427, 0.0562, 0.7307], ["C", "2i", 0.4598, 0.518, 0.3516], ["C", "2i", 0.4531, 0.7739, 0.4971], ["O", "2i", 0.0096, 0.1684, 0.4554], ["O", "2i", 0.1088, 0.6122, 0.6633], ["O", "2i", 0.1828, 0.0426, 0.3787]], "relaxed_in": "r²SCAN+rVV10", "before_relaxation": {"source": "a measured one from the Crystallography Open Database", "space_group": "P-1", "cell": {"a": 7.158, "b": 8.041, "c": 15.354, "alpha": 98.8, "beta": 96.79, "gamma": 112.58}, "sites": [["N", "2i", 0.1708, 0.1611, 0.4512], ["H", "2i", 0.067, 0.66, 0.2508], ["H", "2i", 0.08, 0.677, 0.6336], ["H", "2i", 0.086, 0.316, 0.2567], ["H", "2i", 0.128, 0.866, 0.064], ["H", "2i", 0.128, 0.93, 0.1625], ["H", "2i", 0.156, 0.308, 0.11], ["H", "2i", 0.169, 0.483, 0.8894], ["H", "2i", 0.169, 0.684, 0.8744], ["H", "2i", 0.17, 0.691, 0.4345], ["H", "2i", 0.241, 0.408, 0.596], ["H", "2i", 0.268, 0.562, 0.8086], ["H", "2i", 0.299, 0.059, 0.1213], ["H", "2i", 0.345, 0.041, 0.9261], ["H", "2i", 0.345, 0.223, 0.9025], ["H", "2i", 0.349, 0.461, 0.0748], ["H", "2i", 0.354, 0.092, 0.7184], ["H", "2i", 0.386, 0.92, 0.7293], ["H", "2i", 0.454, 0.937, 0.3161], ["H", "2i", 0.458, 0.419, 0.296], ["H", "2i", 0.472, 0.857, 0.5413], ["H", "2i", 0.49, 0.761, 0.0156], ["Si", "2i", 0.3886, 0.8214, 0.1576], ["C", "2i", 0.056, 0.5409, 0.2161], ["C", "2i", 0.0832, 0.4311, 0.2866], ["C", "2i", 0.1591, 0.557, 0.8443], ["C", "2i", 0.2144, 0.9316, 0.1221], ["C", "2i", 0.224, 0.5768, 0.1597], ["C", "2i", 0.2454, 0.4372, 0.1099], ["C", "2i", 0.2825, 0.5381, 0.3549], ["C", "2i", 0.2885, 0.6686, 0.4276], ["C", "2i", 0.3582, 0.3897, 0.591], ["C", "2i", 0.3589, 0.2624, 0.5198], ["C", "2i", 0.4364, 0.1714, 0.9237], ["C", "2i", 0.4599, 0.052, 0.729], ["C", "2i", 0.4599, 0.5096, 0.3468], ["C", "2i", 0.4673, 0.7684, 0.491], ["O", "2i", 0.0162, 0.1881, 0.461], ["O", "2i", 0.0905, 0.6081, 0.6701], ["O", "2i", 0.1747, 0.0551, 0.3861]]}}, "values": {"formation_energy_eV_per_atom": -0.161, "energy_above_hull_meV_per_atom": 315, "cohesive_energy_eV_per_atom": 4.54, "band_gap_eV": 2.42, "gap_is_direct": false, "least_direct_gap_eV": 2.44, "density_g_per_cm3": 1.26, "volume_Å3_per_atom": 9.19, "magnetic_order": "none", "covalent_groups_of_non_metals_per_formula_unit": {"C14H21NO3Si": 1}, "dimensions_of_bonding": 0, "is_polar": false, "nearest_neighbours_Å": {"H–O": 0.97, "H–C": 1.08, "N–O": 1.22, "C–C": 1.34, "Si–C": 1.86}, "neighbours": {"N": "2 O at 1.22 and 1.24 Å (123° apart) and 1 C at 1.45 Å", "H1, H3, H4, H5, H6, H7, H8, H9, H10, H11, H12, H13, H14, H15, H16, H17, H18, H19, H20 and H21": "1 C at 1.08 to 1.10 Å", "H2": "1 O at 0.97 Å, facing 1 O at 1.95 Å (O–H···O 162°)", "Si": "4 C (1 at 1.86, 1 at 1.87 and 2 at 1.88 Å) [SiC₄ tetrahedron]", "C1": "1 H at 1.10 Å and 3 C (1 at 1.52, 1 at 1.53 and 1 at 1.54 Å)", "C2": "1 H at 1.10 Å, 1 O at 1.42 Å and 2 C at 1.51 and 1.54 Å", "C3": "3 H at 1.09 Å and 1 C at 1.53 Å", "C4, C11 and C12": "3 H at 1.09 Å and 1 Si at 1.86 to 1.88 Å", "C5": "2 C at 1.34 and 1.52 Å (121° apart) and 1 Si at 1.88 Å", "C6": "2 H at 1.09 Å (115° apart) and 1 C at 1.34 Å", "C7": "3 C (1 at 1.39, 1 at 1.40 and 1 at 1.51 Å)", "C8, C9, C13 and C14": "1 H at 1.08 Å and 2 C at 1.38 to 1.40 Å (C–C–C 118 to 121°)", "C10": "2 C at 1.39 Å and 1 N at 1.45 Å", "O1 and O3": "1 N at 1.22 to 1.24 Å", "O2": "1 H at 0.97 Å and 1 C at 1.42 Å"}, "lowest_mixture_of_other_formulas": [{"formula": "CH4", "space_group": "I-43m", "share_of_atoms": 0.5, "formation_energy_eV_per_atom": -0.258, "structure_is_from": "the Materials Project"}, {"formula": "C", "share_of_atoms": 0.25}, {"formula": "NH3·H2O", "space_group": "Pbca", "share_of_atoms": 0.175, "formation_energy_eV_per_atom": -0.675}, {"formula": "SiO2", "space_group": "P3_221", "share_of_atoms": 0.075, "formation_energy_eV_per_atom": -3.055, "structure_is_from": "the Materials Project"}], "energy_above_that_mixture_meV_per_atom": 315}, "measured": ["Measured at 200 K: a = 7.158 Å, b = 8.041 Å, c = 15.354 Å, α = 98.80°, β = 96.79° and γ = 112.58° (Helm et al., Chemical communications (Cambridge, England), 2008; COD 7103083). The relaxed volume is 7.0% smaller. In the measured cell, the relaxed fractional coordinates put every atom but H within 0.18 Å of its measured place, and every H within 0.33 Å. A measured place of H is often rough, above all where it was found with X-rays, which hardly see H and put it too near the atom that it is bonded to."], "notes_on_the_results": {"notes": ["DFT reaches this structure both by itself and after a learned potential has taken the relaxation's first steps. No distortion of lower symmetry was looked for, except any that an order of spins or orbitals brings, so the crystal may be unstable against one.", "Its volume ends 7% smaller than in the measured structure from which it began. The calculation leaves out thermal and zero-point expansion.", "The strongest bonds, judged by their lengths, form separate H₂₁SiC₁₄O₃N groups, and the shortest contact between those is H–O at 1.95 Å. Between atoms other than H it is O–O at 2.89 Å.", "No moments survive from a start with parallel spins.", "The band gap is indirect, from a point near k = (0.1, 0.21, 0.17) to the zone-boundary point k = (0.5, 0, −0.5). The least direct gap lies at a point near k = (0.23, 0.2, 0.11). Here k is in the reciprocal axes of the conventional cell."]}, "run_times": {"relaxation_and_ground_state": ["The learned potential PET-MAD, first guess at the structure, which DFT may not use (80 atoms): 62 s on 4 vCPUs (AMD EPYC).", "r²SCAN+rVV10 single point, 2 runs (80 atoms, 18 k-points, spin-polarised): 19 to 31 s each on 16 vCPUs (Intel Xeon).", "r²SCAN+rVV10 relaxation, 3 runs (80 atoms): from 48 s (72 k-points, 2 steps) to 2.6 min (18 k-points, 14 steps) on 16 vCPUs (Intel Xeon), summing to 4.3 min.", "r²SCAN+rVV10 single point with band energies, 3 runs (80 atoms, 18 k-points): from 30 s (bands at 45 k-points) to 94 s (bands at 96 k-points) on 16 vCPUs (Intel Xeon), summing to 2.9 min.", "Together these used 2.2 vCPU-hours."]}}